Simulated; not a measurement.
{"formula": "VCrZn4", "space_group": "F-43m", "property": "electric field gradients and quadrupole couplings", "method": {"name": "r²SCAN", "program": "dft", "known_error": "In our tests on 74 crystals, none a known magnet or with a U, 83 quadrupole couplings lay typically 10% from the measured ones, but small ones can be far off, and in four salts with nearly degenerate d orbitals Fe's Mössbauer splittings were mostly 1.6 to 3 times too large."}, "notes": ["The gradients are for atoms at rest. Vzz is the tensor's principal value of largest size. A coupling is the size of eQVzz/h, for the isotope's tabulated quadrupole moment Q (Stone, IAEA, INDC(NDS)-0833, 2021).", "The gradients are those of the magnetic state, whose order, uneven filling of the orbitals or slight distortion can give a site a gradient or an asymmetry that the structure's symmetry forbids. Where it makes a site's atoms differ, the largest is given. An NQR line leaves out the hyperfine field of that order, which would split it.", "The remaining notes are on the crystal's structure and ground state.", "r²SCAN puts the magnetic metals Cr, Fe and Co too low in energy beside many of their compounds, so one that has been made can seem unstable, most of all where that element is among its competing phases.", "r²SCAN can give a metal moments that are too large, or that the real one lacks, and can choose the wrong order."], "structure": {"cell": {"a": 6.975}, "sites": [["V", "4a", 0, 0, 0], ["Cr", "4c", 0.25, 0.25, 0.25], ["Zn", "16e", 0.625, 0.625, 0.625]], "relaxed_in": "r²SCAN", "starting_structure": "a calculated one from the Alexandria database"}, "values": {"sites": {"V": {"Vzz_1e21_V_per_m2": 0.0}, "Cr": {"Vzz_1e21_V_per_m2": 0.0}, "Zn": {"Vzz_1e21_V_per_m2": 1.25, "asymmetry": 0.0, "Vzz_axis": "along ⟨111⟩", "isotope": "67Zn", "quadrupole_coupling_size_MHz": 3.68, "highest_NQR_line_MHz": 1.1}}}, "ground_state": {"method": "r²SCAN", "program": "dft", "energy_above_hull_meV_per_atom": 16, "magnetic_order": "ferrimagnetic"}, "notes_on_the_results": {"notes": ["Among the atoms of Zn, Vzz lies along 4 different directions."]}, "run_times": {"this_property": ["r²SCAN single point with electric field gradients (6 atoms, 17×17×17 k-mesh, spin-polarised): 23 s on 16 vCPUs (Intel Xeon).", "r²SCAN single point with electric field gradients (6 atoms, 13×13×13 k-mesh, spin-polarised): 45 s on 4 vCPUs (AMD EPYC).", "Together these used 9.1 vCPU-minutes."]}}